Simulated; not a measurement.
{"property": "adsorption energy", "adsorbate": "HCHO", "adsorbate_name": "formaldehyde", "adsorbate_formula": "CH2O", "surface": "bare α-Al₂O₃(0001)", "series": ["Adsorption of HCHO on bare oxides, changing the oxide", "Adsorption of HCHO on α-Al₂O₃(0001), changing how the surface is ended"], "definition": "The energy of the slab with one adsorbate, less those of the relaxed clean slab and the free adsorbate, so that a negative one means binding. It has no zero-point, thermal or spin–orbit term.", "method": "Plane-wave PAW DFT, with a dipole correction and Gaussian smearing of 0.01 eV, extrapolated to none. r²SCAN+rVV10 relaxed the slabs at a cutoff of 570 eV with the Γ point. rev-vdW-DF2, RPBE-D3, HSE06-D3 and ωB97M-V are self-consistent single points on those structures, at 510 eV (570 for ωB97M-V). D3 is the dftd3 library's, with zero damping for RPBE and Becke–Johnson damping for HSE06. The free adsorbate is in a box, at Γ. The DFT code's cutoffs are the middle of a smooth edge, and its single points have its search for lower electronic states. The slab's runs have no spin, and that with the adsorbate was tested for a magnetic state.", "slab": "The slab was cut from the bulk crystal, with 4 Al–O₃–Al layers, of which the lowest is held. Its back is bare and relaxed. Its cell has 56 Al and 84 O, and one adsorbate on one side, which is 0.73 per nm².", "search": "The learned potential PET-MAD with D3 proposed poses from 80 starts and 48 further moves. DFT took a few steps in 7 trials, and went on to relax 2. The search was for the whole molecule, and didn't look for its reactions, whose products may lie much lower. Starts were put in contact, so a barrier may lie between the gas and a structure here.", "known_errors": "Against 25 measured energies of small molecules on bare MgO, TiO₂ and ZnO, r²SCAN+rVV10 passed our check. It missed them by 0.12 eV on average (20% of their mean), always binding too strongly, and changes between like cases by 0.08 eV (23%). The other methods' errors in the energies were 9% in rev-vdW-DF2, 17% in RPBE-D3, 24% in HSE06-D3 and 19% in ωB97M-V. In 76 adsorptions of molecules on silicon and, less often, its oxide and nitride, mostly weak ones, the mean differences from our values corrected to CCSD(T) were 8% (0.05 eV) for r²SCAN+rVV10, 10% for rev-vdW-DF2, 12% for ωB97M-V, 15% for RPBE-D3 and 17% for HSE06-D3. In 70 random cases, two searches that were at least as thorough as this one differed by over 0.05 eV in five (by up to 1.2 eV, or about 50%), and in a sixth only one of them found a minimum with the molecule whole. So a lower structure is missed in a few per cent or more. In 25 cases, 1.3 to 2 times the area moved the energy by 0.02 eV on average (1%), and 0.19 at most. In 27 cases on nine crystalline faces, a slab half as thick again moved it by 0.01 eV on average (1%) and 0.08 at most, but on rutile TiO₂(110) the thickness moved it by up to 0.3 eV (12%).", "adsorption_energy_eV": {"r²SCAN+rVV10": -1.72, "rev-vdW-DF2": -1.52, "RPBE-D3": -1.39, "HSE06-D3": -1.71, "ωB97M-V": -1.63}, "agreement": "The 5 functionals agree on the sign. They span 0.33 eV, or 19% of r²SCAN+rVV10's value.", "log10_of_the_desorption_rate_per_s": {"about": "Only an estimate, which takes the binding energy for the barrier. Its prefactor of 1e15 per second is assumed, and could be off by two or three powers of ten. Each 0.1 eV of error in the energy is about another, and r²SCAN+rVV10 mostly binds too strongly, so the true rate is probably higher, and may lie outside the range. A reaction may come first.", "150 °C": {"r²SCAN+rVV10": -5, "range_over_the_functionals": [-5, -2]}, "300 °C": {"r²SCAN+rVV10": 0, "range_over_the_functionals": [0, 3]}}, "in_r²SCAN+rVV10": {"geometry": {"about": "A bond here is a distance within 0.4 Å of the sum of two covalent radii, or 0.3 Å with H.", "binding": "Its O is bonded to 1 Al of the surface; its C is bonded to 1 O of the surface.", "bonds_to_the_surface": {"adsorbate O (which had bonds to 1 C) to surface Al (which had bonds to 3 O)": {"ang": [1.75], "bond_index_ICOBI": [0.59]}, "adsorbate C (which had bonds to 2 H and 1 O) to surface O (which had bonds to 3 Al)": {"ang": [1.54], "bond_index_ICOBI": [0.78]}}, "height_of_its_lowest_C_over_the_outermost_Al_and_O_ang": 1.58, "its_most_changed_bonds_free_and_adsorbed_ang": {"C–O": [[1.198, 1.361]], "C–H": [[1.109, 1.09], [1.109, 1.094]]}, "angles_free_and_adsorbed_deg": {"at its bonded C": [[116.0, 122.0, 122.0], [113.0, 113.7, 114.4]]}, "largest_move_in_the_slab_but_for_H_ang": {"Al": 0.49}, "shortest_distance_to_its_periodic_images_ang": 10.55}, "parts_of_the_energy_eV": {"straining_the_slab": 1.17, "straining_the_adsorbate": 1.36, "joining_the_two_in_those_shapes": -4.25}, "rVV10's_term_within_the_whole_eV": -0.18, "bader_charges_e": {"net_on_the_adsorbate's_atoms": -0.31, "at_its_closest_bonds_before_and_after": {"adsorbate O (which had bonds to 1 C)": [-1.14, -1.37], "surface Al (which had bonds to 3 O)": [2.55, 2.58], "adsorbate C (which had bonds to 2 H and 1 O)": [1.1, 0.98], "surface O (which had bonds to 3 Al)": [-1.71, -1.45]}}, "dipole_of_the_free_adsorbate_debye": 2.3, "shift_of_the_vacuum_level_on_adsorption_eV": 0.36, "vibrations": {"about": "Harmonic and unscaled. The slab is fixed but for atoms bonded to the adsorbate (unless 6.5 or more times as heavy as their partner), so some modes are partly the slab's. The zero-point change is with all of it fixed. The adsorbed list has only modes with over 12% of their kinetic energy on the adsorbate. Modes against the surface are rough, and those under 100 cm⁻¹ aren't listed.", "free_per_cm": [2906, 2856, 1813, 1530, 1265, 1194], "adsorbed_per_cm": [3099, 3014, 1535, 1378, 1223, 1174, 1128, 841, 713, 686, 506, 491, 296, 271, 230, 194, 158], "change_of_zero_point_energy_on_adsorption_eV": 0.18}, "other_relaxed_structures": [{"binding": "Its O is bonded to 1 Al of the surface.", "closest_bonds": ["adsorbate O (which had bonds to 1 C) to surface Al (which had bonds to 3 O), 1.92 Å"], "energy_from_the_same_zero_eV": -1.44}], "structure": {"about": "In Å, from the slab's nearest atom, with z along the outward normal.", "cell_ang": [[12.576, 0.0, 0.0], [-6.288, 10.891, 0.0], [0.0, 0.0, 24.0]], "adsorbate": ["C 0.03 0.25 1.52", "O 0.21 -0.99 2.06", "H 0.86 0.94 1.68", "H -0.94 0.69 1.76"], "nearest_atoms_of_the_slab": ["O 0.00 0.00 0.00", "Al 0.30 -1.78 0.50", "O 0.96 2.44 -0.13", "O -1.90 1.96 -0.12", "O 2.57 0.42 -0.11", "Al -1.53 0.43 -0.99", "O -2.62 -0.66 -0.09", "O 1.82 -2.23 -0.15", "Al 1.22 0.98 -1.30", "O -0.99 -2.71 -0.13", "Al -0.62 3.07 -0.14", "Al 3.88 1.47 0.03", "Al -4.21 -0.08 0.05"]}}, "orbital_levels_from_the_vacuum_eV": {"about": "A thin slab's edges differ from a thick crystal's, and may be those of either face. An empty level within 1.2 eV of the vacuum is left out.", "r²SCAN+rVV10": {"clean_slab_over_the_whole_zone": {"highest_filled": -6.63, "lowest_empty": -1.29}, "free_adsorbate": {"highest_filled": -6.51, "lowest_empty": -2.29}, "with_the_adsorbate_on_the_mesh": {"highest_filled": -6.41, "lowest_empty": -1.6, "shares_of_those_on_the_adsorbate": [0.84, 0.01]}}, "HSE06": {"clean_slab_over_the_whole_zone": {"highest_filled": -7.37}, "free_adsorbate": {"highest_filled": -7.45, "lowest_empty": -1.79}, "with_the_adsorbate_on_the_mesh": {"highest_filled": -7.23, "lowest_empty": -1.52, "shares_of_those_on_the_adsorbate": [0.83, 0.01]}}}, "runs_below": "They are those on the slab with its adsorbate, and any that ran out of memory. The references' had like inputs, and are left out with their warnings. The first steps were stopped after six on purpose, which the DFT code can call a failure.", "run_times": ["search for poses with the learned potential PET-MAD-S 1.6.0 and D3 (144 atoms): 928 s on 16 vCPUs (Intel Xeon).", "r²SCAN+rVV10 first steps from several poses in the DFT code, 2 runs (144 atoms): 190 to 193 s each on 8 vCPUs (AMD EPYC).", "r²SCAN+rVV10 forces at displaced structures, for vibrations, in the DFT code (144 atoms): 1,009 s on 8 vCPUs (AMD EPYC).", "r²SCAN+rVV10 single point, 2 runs (144 atoms): 91 to 130 s each on 8 vCPUs (AMD EPYC).", "rev-vdW-DF2 and RPBE single points (144 atoms): 30 s on 8 vCPUs (AMD EPYC).", "HSE06 single point (144 atoms): 13 s on one H200.", "ωB97M-V single point (144 atoms): 15 s on one H200."]}